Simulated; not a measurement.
{"formula": "Re", "space_group": "P6_3/mmc", "property": "sound speeds, the Debye temperature, and rough estimates of the thermal conductivity", "method": {"name": "Christoffel's equation for sound, starting from the crystal as relaxed in r²SCAN", "program": "VASP 6.6.1", "run_in": "r²SCAN", "by_quantity": ["Debye temperature, longitudinal speed of sound, transverse speed of sound: r²SCAN, from the elastic constants"], "in_general": "The elastic constants, from strained cells in the ground state's own method, give the speeds and the Debye temperature. Cahill's model gives the conductivity of a glass, and Slack's formula a rough one for the crystal, with no scattering calculated and the anharmonicity guessed from Poisson's ratio. In our test on 51 measured crystals, with r²SCAN's elastic constants, Slack's was typically off by a factor of 2.6, either way. The ground state's own program gives the stresses. Our own scripts fit the elastic constants to them, and apply the published formulas."}, "structure": {"cell": {"a": 2.757, "c": 4.461}, "sites": [["Re", "2c", "1/3", "2/3", 0.25]], "relaxed_in": "r²SCAN", "starting_structure": "a measured one from the Crystallography Open Database"}, "values": {"longitudinal_sound_speed_of_a_polycrystal_in_km/s": 5.49, "shear_sound_speed_of_a_polycrystal_in_km/s": 2.94, "Debye_mean_of_the_sound_speeds_in_km/s": 3.28, "highest_sound_speed_in_any_direction_in_km/s": 5.83, "lowest_sound_speed_in_any_direction_in_km/s": 2.72, "acoustic_impedance_of_a_polycrystal_in_MRayl": 115.6, "Debye_temperature_from_the_elastic_constants_in_K": 398, "least_lattice_thermal_conductivity_at_300_K_by_Cahill's_model_in_W/(m_K)": 0.93, "lattice_thermal_conductivity_at_300_K_by_Slack's_formula_in_W/(m_K)": null}, "notes_on_the_results": {"notes": ["Sound, from the elastic constants by VASP's r²SCAN: in a polycrystal 5.49 km/s lengthwise and 2.94 in shear, from a bulk modulus of 392 GPa, a shear modulus of 182 GPa and a density of 21.06 g/cm³. Its acoustic impedance is 115.6 MRayl.", "The three waves' speeds in km/s are 5.59, 2.95 and 2.72 along a; 5.83, 2.72 and 2.72 along c. Over all directions they range from 2.72 to 5.83.", "Debye temperature: 398 K, from a mean speed of 3.28 km/s, which is over the single crystal's directions and weights the slowest waves most.", "Cahill's model gives 0.93 W/(m K) at 300 K for the conductivity that its lattice would have as a glass, which is roughly the least that it could have.", "In r²SCAN it is a metal, whose electrons carry and scatter heat, so Slack's estimate is left out."]}, "run_times": {"this_calculation": ["The learned potential PET-OMat, finite-difference Hessian to precondition DFT's relaxation, 4 runs (2 atoms): 1 to 9 s each on 4 vCPUs (AMD EPYC), summing to 19 s.", "VASP, r²SCAN relaxation in a fixed cell for the elastic constants, 2 runs (2 atoms, 16,200 k-points, 1 step): 42 to 86 s each on 16 vCPUs (AMD EPYC).", "VASP, r²SCAN relaxation in a fixed cell for the elastic constants, 2 runs (2 atoms, 16,200 k-points): 22 min (9 steps) and 31 min (8 steps) on 32 vCPUs.", "Together these used 29 vCPU-hours."]}}